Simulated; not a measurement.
{"formula": "BaNi3Sb2", "space_group": "C2/m", "property": "relaxed structure and formation energy", "method": {"name": "r²SCAN", "program": "dft", "known_error": "On compounds other than oxides and halides in our tests, it missed measured formation enthalpies by 0.06 eV per atom and volumes by 1.6% on average. Its competing phases and elements may have used any of our builds. Put on one zero, their energies agreed within 0.13 meV per atom in nine of ten, but about one magnetic run in fifty ended in another state."}, "notes": ["A learned potential took the relaxation's first steps, and DFT finished it. No distortion of lower symmetry was looked for, except any that an order of spins or orbitals brings, so the crystal may be unstable against one.", "The values with spin–orbit coupling rest on a further run, with no atom moved. All the others leave it out.", "The hull is built from a list of measured and predicted phases of these elements, in the same method. Most of those were relaxed by a learned potential and then loosely by DFT, which in a few left the potential's cell as it was.", "In our tests the cohesive energies of 22 transition metals missed by 0.4 eV per atom on average, and a compound carries its elements' errors in proportion.", "The states at the Fermi level are averaged over about 0.1 eV.", "A label such as Ni1 counts that element's sites, in the structure's order.", "The formation energy is relative to bcc Ba, ferromagnetic fcc Ni and rhombohedral Sb.", "Our list of phases has no other structure of this formula, so none was compared."], "structure": {"cell": {"a": 16.492, "b": 4.251, "c": 7.881, "beta": 113.98}, "sites": [["Ba", "4i", 0.1488, 0, 0.0724], ["Ni", "4i", 0.0259, 0, 0.3857], ["Ni", "4i", 0.3053, 0, 0.5351], ["Ni", "4i", 0.4177, 0, 0.3893], ["Sb", "4i", 0.1798, 0, 0.6423], ["Sb", "4i", 0.4709, 0, 0.7629]], "relaxed_in": "r²SCAN", "before_relaxation": {"source": "a calculated one from the Alexandria database", "space_group": "C2/m", "cell": {"a": 16.631, "b": 4.305, "c": 7.839, "beta": 114.19}, "sites": [["Ba", "4i", 0.1514, 0, 0.076], ["Ni", "4i", 0.0196, 0, 0.3733], ["Ni", "4i", 0.3049, 0, 0.5366], ["Ni", "4i", 0.4178, 0, 0.3868], ["Sb", "4i", 0.1765, 0, 0.637], ["Sb", "4i", 0.4706, 0, 0.769]]}}, "values": {"formation_energy_eV_per_atom": -0.437, "energy_above_hull_meV_per_atom": 63, "cohesive_energy_eV_per_atom": 3.95, "band_gap_eV": 0.0, "states_at_fermi_level_per_eV_per_atom": 0.6, "unenhanced_sommerfeld_coefficient_mJ_per_K2_per_mol_of_atoms": 1.42, "density_g_per_cm3": 7.33, "volume_Å3_per_atom": 21.04, "magnetic_order": "none", "formation_energy_with_spin_orbit_eV_per_atom": -0.436, "band_gap_with_spin_orbit_eV": 0.0, "states_at_fermi_level_with_spin_orbit_per_eV_per_atom": 0.61, "dimensions_of_bonding": 3, "is_polar": false, "nearest_neighbours_Å": {"Ni–Ni": 2.29, "Ni–Sb": 2.44, "Ba–Sb": 3.49}, "neighbours": {"Ba": "7 Sb at 3.49 to 3.64 Å, 8 Ni at 3.51 to 4.11 Å and 5 Ba (2 at 4.25, 2 at 4.48 and 1 at 4.57 Å) [1 more Sb at 4.31 Å]", "Ni1": "5 Ni (1 at 2.29, 2 at 2.68 and 2 at 2.78 Å), 3 Sb (2 at 2.44 and 1 at 2.52 Å) and 2 Ba at 3.59 and 3.78 Å [1 more Sb at 3.31 Å]", "Ni2": "4 Sb (1 at 2.53, 1 at 2.59 and 2 at 2.61 Å), 3 Ni (1 at 2.55 and 2 at 2.71 Å) and 3 Ba (1 at 3.51 and 2 at 3.57 Å) [2 more Ni at 3.35 Å]", "Ni3": "6 Ni at 2.55 to 2.78 Å, 4 Sb (1 at 2.57, 2 at 2.62 and 1 at 2.71 Å) and 2 Ba at 3.96 Å", "Sb1": "6 Ni at 2.52 to 2.62 Å and 3 Ba (2 at 3.52 and 1 at 3.63 Å) [1 more Ni at 3.31 Å]", "Sb2": "5 Ni at 2.44 to 2.71 Å, 1 Sb at 3.46 Å and 4 Ba (2 at 3.49 and 2 at 3.64 Å)"}, "lowest_mixture_of_other_formulas": [{"formula": "BaNi2Sb2", "space_group": "C2/m", "share_of_atoms": 0.833, "formation_energy_eV_per_atom": -0.601, "structure_is_by_analogy": true}, {"formula": "Ni", "share_of_atoms": 0.167}], "energy_above_that_mixture_meV_per_atom": 63}, "notes_on_the_results": {"notes": ["No lower state came from starting with parallel or opposed spins."]}, "run_times": {"relaxation_and_ground_state": ["The learned potential PET-OMat, first guess at the structure, which DFT may not use (12 atoms): 8 s on 4 vCPUs (Intel Xeon).", "r²SCAN single point, 2 runs (12 atoms): 18 s (135 k-points, light settings) and 27 s (48 k-points, spin-polarised) on 4 vCPUs (AMD EPYC).", "r²SCAN single point, 10 runs (12 atoms): from 8 s to 21 s (both of those: 135 k-points, spin-polarised, light settings) on 16 vCPUs (AMD EPYC), summing to 2.2 min.", "r²SCAN relaxation (12 atoms, 160 k-points, 8 steps): 27 s on 16 vCPUs (AMD EPYC).", "r²SCAN single point with band energies (12 atoms, 200 k-points, bands at 282 k-points): 39 s on 16 vCPUs (Intel Xeon).", "r²SCAN single point with density of states (12 atoms, 80 k-points, 640-point k-mesh for the density of states): 19 s on 16 vCPUs (AMD EPYC).", "r²SCAN+SOC single point with density of states (12 atoms, 80 k-points, 640-point k-mesh for the density of states): 65 s on 16 vCPUs (AMD EPYC).", "Together these used 79 vCPU-minutes."]}}